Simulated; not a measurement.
{"formula": "Ag3O", "space_group": "P-31m", "property": "shifts of the vibrations at Γ with pressure", "method": {"name": "harmonic modes at Γ, from force constants by perturbation theory in r²SCAN, in cells with 2% less and more volume, with the shape and atoms relaxed", "program": "The DFT code, with our own scripts for the modes and their slopes", "known_error": "In our only test on a metal, Sb, the slope was nearly twice the measured one, while in 14 insulators without moments, half of 62 measured slopes, all under 10 cm⁻¹ per GPa, were met within 0.4."}, "notes": ["A Grüneisen parameter is −d ln ν/d ln V, and a slope is that times the frequency over the bulk modulus, both at zero pressure and 0 K.", "In our tests, two codes' Grüneisen parameters differed by up to 0.15 for lines above 170 cm⁻¹, and mostly by up to 0.4 for those from 90 to 150, and none under 90 was compared. For a line near 90 cm⁻¹ that pressure softens fast, they were −5.9 and −4.4.", "In our tests on 20 non-magnetic metals in r²SCAN, 1.5 times the k-points along each axis changed the highest line's Grüneisen parameter by 3% or less in 18, and by 10 and 14% in the other two.", "The k-points can move a metal's low modes far: in our tests a denser mesh raised one by half in one metal, and made a large imaginary one real in another.", "The remaining notes are on the crystal's structure and ground state.", "r²SCAN puts Cu's and Ag's filled d levels too high, so such a compound's gap is typically 0.6 to 1.1 eV too narrow, and can close."], "caution": "Some of these results are doubtful; see the notes after them.", "structure": {"cell": {"a": 5.322, "c": 4.972}, "sites": [["Ag", "6k", 0.3112, 0, 0.2795], ["O", "2c", "1/3", "2/3", 0]], "relaxed_in": "r²SCAN", "starting_structure": "a measured one from the Crystallography Open Database"}, "values": {"highest_mode_slope_cm-1_per_GPa": 5.9, "highest_mode_gruneisen_parameter": 1.85, "least_gruneisen_parameter_of_modes_from_50_cm-1": 0.7, "modes": [{"frequency_cm-1": 61, "symmetry": "A2g", "allowed_in": "neither Raman nor infrared", "gruneisen_parameter": 0.7, "slope_cm-1_per_GPa": 0.4, "kinetic_energy_and_motion": "Ag 95%"}, {"frequency_cm-1": 70, "symmetry": "Eg", "allowed_in": "Raman", "gruneisen_parameter": 1.8, "slope_cm-1_per_GPa": 1.1, "kinetic_energy_and_motion": "Ag 100%"}, {"frequency_cm-1": 76, "symmetry": "Eu", "allowed_in": "infrared", "gruneisen_parameter": 1.1, "slope_cm-1_per_GPa": 0.7, "kinetic_energy_and_motion": "Ag 97%"}, {"frequency_cm-1": 101, "symmetry": "Eg", "allowed_in": "Raman", "gruneisen_parameter": 1.9, "slope_cm-1_per_GPa": 1.7, "kinetic_energy_and_motion": "Ag 95%"}, {"frequency_cm-1": 107, "symmetry": "A2u", "allowed_in": "infrared", "gruneisen_parameter": 2.6, "slope_cm-1_per_GPa": 2.5, "kinetic_energy_and_motion": "Ag 96%"}, {"frequency_cm-1": 115, "symmetry": "A1g", "allowed_in": "Raman", "gruneisen_parameter": 3.4, "slope_cm-1_per_GPa": 3.6, "kinetic_energy_and_motion": "Ag 100%"}, {"frequency_cm-1": 138, "symmetry": "Eg", "allowed_in": "Raman", "gruneisen_parameter": 2.3, "slope_cm-1_per_GPa": 2.8, "kinetic_energy_and_motion": "Ag 100%"}, {"frequency_cm-1": 149, "symmetry": "A1u", "allowed_in": "neither Raman nor infrared", "gruneisen_parameter": 1.9, "slope_cm-1_per_GPa": 2.6, "kinetic_energy_and_motion": "Ag 100%"}, {"frequency_cm-1": 167, "symmetry": "Eu", "allowed_in": "infrared", "gruneisen_parameter": 2.4, "slope_cm-1_per_GPa": 3.6, "kinetic_energy_and_motion": "Ag 98%"}, {"frequency_cm-1": 208, "symmetry": "A1g", "allowed_in": "Raman", "gruneisen_parameter": 2.01, "slope_cm-1_per_GPa": 3.8, "kinetic_energy_and_motion": "Ag 100%"}, {"frequency_cm-1": 286, "symmetry": "Eu", "allowed_in": "infrared", "gruneisen_parameter": 2.15, "slope_cm-1_per_GPa": 5.5, "kinetic_energy_and_motion": "O 91%; stretches Ag–O"}, {"frequency_cm-1": 291, "symmetry": "A2g", "allowed_in": "neither Raman nor infrared", "gruneisen_parameter": 3.15, "slope_cm-1_per_GPa": 8.3, "kinetic_energy_and_motion": "O 95%; stretches Ag–O"}, {"frequency_cm-1": 344, "symmetry": "A2u", "allowed_in": "infrared", "gruneisen_parameter": 2.41, "slope_cm-1_per_GPa": 7.5, "kinetic_energy_and_motion": "O 91%; stretches Ag–O"}, {"frequency_cm-1": 350, "symmetry": "Eg", "allowed_in": "Raman", "gruneisen_parameter": 1.85, "slope_cm-1_per_GPa": 5.9, "kinetic_energy_and_motion": "O 94%; stretches Ag–O"}], "bulk_modulus_GPa": 111, "percent_change_of_axes_for_1_percent_of_volume": {"a": 0.46, "c": 0.09}}, "ground_state": {"method": "r²SCAN", "program": "dft", "energy_above_hull_meV_per_atom": 0, "magnetic_order": "none"}, "notes_on_the_results": {"notes": ["If it's really a metal, free electrons largely hide the infrared lines.", "A separate calculation of its harmonic spectrum, by frozen waves, found no imaginary mode at its own wavevectors."]}, "run_times": {"this_property": ["r²SCAN relaxation in a fixed cell, 5 runs (8 atoms, 10×10×10 k-mesh): from 9 s (3 steps) to 14 s (4 steps) on 16 vCPUs, summing to 58 s.", "r²SCAN DFPT Γ-point phonons with their ground state, 3 runs (8 atoms, 10×10×10 k-mesh): 9.3 to 12 min each on 16 vCPUs, summing to 32 min.", "Together these used 8.8 vCPU-hours."]}}